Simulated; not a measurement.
{"formula": "Ag2TeO4", "space_group": "C2/c", "property": "spin–orbit splittings at the band edges", "method": {"name": "r²SCAN with spin–orbit coupling", "program": "dft", "known_error": "In our tests on 11 semiconductors with no atom heavier than tellurium, r²SCAN's split-off energies were typically 5% under the measured ones (in Carrier and Wei, arXiv:cond-mat/0403409), while its gaps are usually too narrow, and its spin splittings have had only one test against measurement (Sakano et al., arXiv:1205.3005)."}, "notes": ["The bands, and so the gap, were made self-consistent with spin–orbit coupling, with no atom moved.", "The crystal has an inversion, which with time reversal keeps every level twofold, so no band's spins are split.", "The remaining notes are on the crystal's structure and ground state.", "r²SCAN puts Cu's and Ag's filled d levels too high, so such a compound's gap is typically 0.8 to 1.5 eV too narrow, and can close."], "caution": "The crystal's structure or ground state is in some doubt; see the notes after the results.", "values": {"r²SCAN_gap_without_the_coupling_eV": 0.27, "r²SCAN_gap_with_the_coupling_eV": 0.25, "valence_top_at": "Γ", "conduction_bottom_at": "Γ", "valence_spin_splitting_meV": 0, "valence_spin_splitting_coefficient_α_eV_Å": 0, "conduction_spin_splitting_meV": 0, "conduction_spin_splitting_coefficient_α_eV_Å": 0}, "structure": {"cell": {"a": 8.994, "b": 9.294, "c": 13.72, "beta": 90.92}, "sites": [["Ag", "4e", 0, 0.0404, 0.25], ["Ag", "4e", 0, 0.7194, 0.25], ["Ag", "8f", 0.1335, 0.3522, 0.5679], ["Ag", "8f", 0.1774, 0.4399, 0.3252], ["Te", "4a", 0, 0, 0], ["Te", "8f", 0.2064, 0.2932, 0.1042], ["O", "8f", 0.0423, 0.1548, 0.0961], ["O", "8f", 0.0842, 0.4396, 0.1504], ["O", "8f", 0.1213, 0.0756, 0.8927], ["O", "8f", 0.1604, 0.1125, 0.5469], ["O", "8f", 0.1645, 0.3454, 0.9665], ["O", "8f", 0.2363, 0.2862, 0.7749]], "relaxed_in": "r²SCAN", "starting_structure": "a calculated one from the Materials Project"}, "ground_state": {"method": "r²SCAN", "program": "dft", "energy_above_hull_meV_per_atom": 0, "magnetic_order": "none"}, "notes_on_the_results": {"notes": ["Without the coupling, neither edge is a threefold level that lies clear of the other bands, so no split-off energy is given.", "The remaining notes are on the crystal's structure and ground state.", "The ground state's band edges weren't searched for again with spin–orbit coupling, so its gap with that may be too wide."]}, "run_times": {"this_property": ["r²SCAN+SOC single point with band energies (42 atoms, 30 k-points, with a search for the band edges over many further k-points): 69 s on 16 vCPUs (AMD EPYC)."]}}